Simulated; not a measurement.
{"formula": "AgGeIrO6", "space_group": "C2/c", "property": "plasma frequency and Fermi velocity", "method": {"name": "r²SCAN", "program": "The DFT code and BoltzTraP2 26.3.1", "known_error": "In our tests on 28 metals, its plasma frequencies missed the measured ones by 13% in the median and were mostly too high, most of all in the magnets Fe and FeSn, at 1.7 and 2.6 times the measured."}, "notes": ["BoltzTraP2 interpolated the bands from 1051 irreducible k-points. The sums over the Fermi surface are at 300 K, without spin–orbit coupling. The plasma frequency is Drude's, unscreened. All electrons are taken to have one mean free path λ, which isn't calculated. Correlations that make electrons heavier are left out.", "These are the figures of the magnetic order that is given, and can change much with that order.", "The remaining notes are on the crystal's structure and ground state.", "Without a U, r²SCAN can turn an insulating oxide or halide with moments into a metal.", "The magnetic orders were compared without spin–orbit coupling, which is strong on Ir, and can change which is lowest.", "r²SCAN can give a metal moments that are too large, or that the real one lacks, and can choose the wrong order."], "caution": "Some of these results are doubtful; see the notes after them.", "structure": {"cell": {"a": 5.021, "b": 8.823, "c": 9.35, "beta": 92.13}, "sites": [["Ag", "4a", 0, 0, 0], ["Ge", "4e", 0, 0.3173, 0.25], ["Ir", "4e", 0, 0.6509, 0.25], ["O", "8f", 0.1387, 0.4832, 0.3615], ["O", "8f", 0.1899, 0.1709, 0.3639], ["O", "8f", 0.1967, 0.2014, 0.8591]], "relaxed_in": "r²SCAN", "starting_structure": "a calculated one from the Alexandria database"}, "values": {"plasma_frequency_eV": 0.67, "rms_fermi_velocity_1e5_m_per_s": 1.42, "resistivity_times_mean_free_path_1e-16_ohm_m2": 164, "lowest_plasma_frequency_eV": 0.45, "highest_plasma_frequency_eV": 0.8, "resistivity_times_mean_free_path_along_best_axis_1e-16_ohm_m2": 116, "resistivity_times_mean_free_path_along_worst_axis_1e-16_ohm_m2": 327}, "ground_state": {"method": "r²SCAN", "program": "dft", "energy_above_hull_meV_per_atom": 90, "magnetic_order": "antiferromagnetic"}, "notes_on_the_results": {"notes": ["The plasma frequency is 0.80 eV at 6° from [101], 0.69 at 20° from a and 0.45 along b, with a root mean square of 0.67. On their own k-mesh, these sums have 0.097 states per eV and atom at the Fermi level.", "The resistivity times λ is 116 × 10⁻¹⁶ Ω m² at 4° from [101], 152 at 30° from [10−1] and 327 along b, with a harmonic mean of 164.", "In this method it has few carriers, whose number rests on a slight overlap of the bands, so these figures are only rough.", "The remaining notes are on the crystal's structure and ground state.", "The crystal's relaxation began in space group P-31c with 18 atoms in the primitive cell, and didn't keep that symmetry.", "Spin–orbit coupling takes the ground state's density of states at the Fermi level from 0.11 to 0.15 per eV per atom."]}, "run_times": {"this_property": ["r²SCAN single point with band energies, 14 runs (36 atoms, 300 k-points, spin-polarised): from 70 s (bands at 63 k-points) to 2.9 min (bands at 263 k-points) on 16 vCPUs (AMD EPYC), summing to 31 min.", "BoltzTraP2, band interpolation and Boltzmann transport, 4 runs (36 atoms): from 4 s (18 bands, 63 irreducible k-points) to 8 s (20 bands, 1,051 irreducible k-points) on 4 vCPUs (AMD EPYC), summing to 21 s.", "Together these used 8.4 vCPU-hours."]}}